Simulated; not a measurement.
{"formula": "Cs2TlTeSe", "space_group": "P2_1/m", "property": "optical response and colour of a metal", "method": {"name": "r²SCAN+rVV10", "program": "dft", "known_error": "In our tests on 21 metals, its reflectance near 633 nm missed the measured one by 4 percentage points in the median, but by 19 to 28 in copper, TiN and AuAl₂, and in an earlier test by 38 in VN."}, "notes": ["The spectrum is that of independent particles, without local fields or spin–orbit coupling. The free electrons' damping isn't calculated, but taken as 0.1 eV. The transitions between bands are smeared by 0.1 eV, and their lifetimes, which would smooth peaks and dips, are left out.", "A reflectance is a flat surface's at normal incidence, and the colour is that of its mirror reflection in daylight. They and ε are means over polarisations. The film is free-standing and has that mean ε, and the sunlight is AM1.5G. The sphere is far smaller than the wavelength, and a value for a range is a mean over photon energy. The dip is the lowest clear local minimum from 390 to 750 nm, and its place is only rough.", "The lowest plasmon is taken as the first energy at which ε₁ rises through zero with an ε₂ under 2, or under 5 if that zero is sharp. The strongest peak of energy loss can lie far higher."], "caution": "Some of these results are doubtful; see the notes after them.", "values": {"unscreened_plasma_energy_of_free_electrons_eV": 2.41, "least_unscreened_plasma_energy_over_polarisations_eV": 0.12, "polarisation_of_plasmon_and_onset": "in the direction in which the crystal conducts best", "lowest_plasmon_eV": 1.66, "interband_onset_eV": 1.85, "width_of_clear_window_above_plasmon_eV": 0.19, "reflectance_percent": {"450 nm": 21, "550 nm": 19, "633 nm": 16, "650 nm": 16}, "permittivity_at_633_nm": {"ε1": 5.0, "ε2": 1.5}, "dip_in_reflectance": {"wavelength_nm": 690, "reflectance_percent": 15}, "interband_ε2": {"0.5 eV": 1.3, "0.75 eV": 0.31, "1 eV": 0.03, "1.25 eV": 0.64, "1.5 eV": 0.81, "2 eV": 1.5, "3 eV": 3.1, "5 eV": 6.5}, "colour_CIELAB": {"L*": 50, "a*": -4, "b*": -6, "C*": 7}, "sunlight_absorbed_by_an_opaque_piece_percent": 72, "daylight_through_a_10_nm_film_percent": 78, "width_of_hyperbolic_range_eV": 1.25, "absorption_of_a_small_sphere_in_water_um2_per_um3": {"400 to 700 nm": 8.4, "700 to 1350 nm": 12}, "mean_interband_ε2_from_800_to_2500_nm": 0.62}, "structure": {"cell": {"a": 8.143, "b": 5.722, "c": 8.957, "beta": 93.6}, "sites": [["Cs", "2e", 0.1332, 0.25, 0.449], ["Cs", "2e", 0.2418, 0.25, 0.9856], ["Tl", "2e", 0.5493, 0.25, 0.6631], ["Te", "2e", 0.5944, 0.25, 0.3142], ["Se", "2e", 0.8611, 0.25, 0.7811]], "relaxed_in": "r²SCAN+rVV10", "starting_structure": "a calculated one from the Alexandria database"}, "ground_state": {"method": "r²SCAN+rVV10", "program": "dft", "energy_above_hull_meV_per_atom": 29, "magnetic_order": "none"}, "notes_on_the_results": {"notes": ["The free electrons' plasma energy is 2.41 eV (4.2 along b, 0.3 at 42° from a and 0.1 at 38° from c). The plasmon is given for light polarised in the direction in which the crystal conducts best. With the transitions between bands, the lowest plasmon lies at 1.66 eV, where that polarisation's ε₁ rises through zero and ε₂, with the free electrons' part, is 1.0.", "Up to 8 eV, the mean ε₂ of the transitions between bands has local peaks of 1.9 at 0.6 eV, 4.2 at 3.5 eV and 7.5 at 4.7 eV. For light polarised in the direction in which the crystal conducts best, the ε₂ of the transitions between bands first reaches 1 at 1.85 eV. It stays under 1 from the plasmon up to 1.85 eV, which is a clear window of 0.19 eV.", "At 633 nm, by axis, ε is 2.0 + 1.5i along b, 5.9 + 1.6i at 29° from c and 7.3 + 1.5i at 33° from a. Depending on the polarisation, the reflectance runs from 7 to 22%, a contrast of 14 points by the unrounded values.", "Between 0.5 and 5 eV, a small sphere of it in water absorbs with its most prominent peak at 1.36 eV, where its cross-section for each volume is 42 μm² per μm³ and ε is −3.4 + 1.2i for the polarisation that absorbs most. The sphere's plasmon needs ε₁ near −3.5 and a small ε₂.", "From 0.3 eV, the lowest energy that is looked at, to 1.55 eV the crystal is hyperbolic: ε₁ is negative for one polarisation and positive for another, and in both larger in size than ε₂. The loss matters least at 0.96 eV, where ε is −13 + 1.9i along b and 6.4 + 0.02i perpendicular to the bc plane. Its upper end is set by the negative ε₁, and just beyond it ε is −0.98 + 1.0i along b.", "Its free electrons move almost only along one direction. Such a metal often opens a gap by a Peierls distortion, which needs a larger cell or less symmetry than the relaxation allows.", "The remaining notes are on the crystal's structure and ground state.", "The crystal's relaxation moved far from the starting structure."]}, "run_times": {"this_property": ["r²SCAN+rVV10 single point with independent-particle optics (10 atoms, 144 k-points, 72-point k-mesh for the optics, 173 bands, k·p interpolation between the k-points): 41 s on 16 vCPUs (Intel Xeon)."]}}